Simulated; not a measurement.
{"formula": "Zr4NbC4", "space_group": "I4/m", "property": "Bader charges", "method": {"name": "r²SCAN, with Bader's analysis of the density", "program": "our DFT code", "known_error": "In our tests on over 100 crystals, our DFT code's and VASP's mean charges of an element differed by 0.01 e in the median, and by about 0.3 e at most, in perchlorates, where our DFT code's match a calculation with all the electrons."}, "notes": ["A Bader charge is not an oxidation state: in a salt it's usually smaller, and in an alloy it also counts how the atoms share the space.", "Our own script averages the atoms' charges, and gives any maximum of the density on a bond between two like atoms of a non-metal or metalloid to those atoms.", "Electrons between the atoms, as in an electride, count as an atom's unless the density has a maximum there."], "caution": "The crystal's structure or ground state is in some doubt; see the notes after the results.", "structure": {"cell": {"a": 7.329, "c": 4.724}, "sites": [["Zr", "8h", 0.1912, 0.3913, 0], ["Nb", "2a", 0, 0, 0], ["C", "8h", 0.0943, 0.708, 0]], "relaxed_in": "r²SCAN", "starting_structure": "a calculated one from the Alexandria database"}, "values": {"mean_charges_e": {"Zr": 1.81, "Nb": 1.02, "C": -2.07}, "mean_basin_volumes_Å3": {"Zr": 12.9, "Nb": 18.1, "C": 14.3}}, "ground_state": {"method": "r²SCAN", "program": "our DFT code", "energy_above_hull_meV_per_atom": 64, "magnetic_order": "ferromagnetic", "kind_of_order_is_decided_in_this_method": false}, "notes_on_the_results": {"notes": ["The remaining notes are on the crystal's structure and ground state.", "The magnetic order is undecided, since the lowest states are too close to rank with confidence. DFT often gives a metal weak moments that the real one lacks, so this one's may not be real."]}, "run_times": {"this_property": ["Our DFT code, r²SCAN single point with Bader charges (9 atoms, 768 k-points, spin-polarised): 24 s on 16 vCPUs (AMD EPYC)."]}}